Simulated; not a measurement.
{"formula": "La3Mg2Pt2AuIn", "space_group": "Amm2", "property": "Mössbauer parameters", "of": {"nucleus": "197Au"}, "method": {"name": "r²SCAN", "program": "dft", "known_error": "Those of linear gold(I) were 11 to 38% too small, and those of square-planar gold(III) up to 1.9 mm/s off, most of all where the measured one is near zero."}, "notes": ["Spin–orbit coupling is left out, which can move the gradients at and beside Pt, Au and In. In our tests it moved some heavy elements' by next to nothing, and Bi's in Bi₂Se₃ by over half.", "The line was fitted to shifts from −1.47 to +2.45 mm/s, so one outside that range may be further off."], "values": {"sites": {"Au": {"isomer_shift_mm_per_s": null, "quadrupole_splitting_mm_per_s": -0.64, "Vzz_1e21_V_per_m2": -5.87, "asymmetry": 0.37, "Vzz_axis": "along b"}}}, "structure": {"cell": {"a": 4.192, "b": 13.377, "c": 7.757}, "sites": [["La", "2a", 0, 0, 0], ["La", "4d", 0, 0.2079, 0.3626], ["Mg", "4e", 0.5, 0.1214, 0.694], ["Pt", "4e", 0.5, 0.1685, 0.0694], ["Au", "2a", 0, 0, 0.5919], ["In", "2b", 0.5, 0, 0.335]], "relaxed_in": "r²SCAN", "starting_structure": "a calculated one from the Open Quantum Materials Database"}, "ground_state": {"method": "r²SCAN", "program": "dft", "energy_above_hull_meV_per_atom": 0, "magnetic_order": "none"}, "notes_on_the_results": {"notes": ["The parameters are for atoms at rest. Velocities are for the γ ray of 77.3 keV. The splitting has the sign of eQVzz, for the ground level's tabulated quadrupole moment Q of +547 mb (Stone, IAEA, INDC(NDS)-0833, 2021).", "At Au the isomer shift comes out as +5.62 mm/s.", "By Löwdin's projections in the DFT code, Au's d orbitals hold 9.67 electrons, and dxy + dx²−y² − (dxz + dyz)/2 − dz² is −0.02, with z along the axis of Vzz. These counts move charge from anions to cations, so they compare only between sites with like neighbours, and to about 0.03 electron. A positive imbalance makes Vzz more positive, but uneven p orbitals, which aren't counted, often outweigh it.", "The isomer shift is against a source in Pt, from the density at the nucleus by a straight line that is fitted to the measured shifts of 12 sites. It misses those by nearly a fifth of their range, so the shift isn't given as a value."]}, "run_times": {"this_property": ["r²SCAN single point with electric field gradients (9 atoms, 1,920 k-points): 3.2 min on 16 vCPUs (Intel Xeon).", "r²SCAN single point with electric field gradients on a coarser k-mesh as a check (9 atoms, 864 k-points): 77 s on 4 vCPUs (Intel Xeon).", "r²SCAN single point (9 atoms, 384 k-points): 81 s on 4 vCPUs (AMD EPYC).", "Together these used 61 vCPU-minutes."]}}